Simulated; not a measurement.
{"formula": "KAgSeCl6", "space_group": "P312", "property": "Bader charges", "method": {"name": "r²SCAN+rVV10, with Bader's analysis of the density", "program": "our DFT code", "known_error": "In our tests on over 100 crystals, our DFT code's and VASP's mean charges of an element differed by 0.01 e in the median, and by about 0.3 e at most, in perchlorates, where our DFT code's match a calculation with all the electrons."}, "notes": ["A Bader charge is not an oxidation state: in a salt it's usually smaller, and in an alloy it also counts how the atoms share the space.", "Our own script averages the atoms' charges, and gives any maximum of the density on a bond between two like atoms of a non-metal or metalloid to those atoms.", "The remaining notes are on the crystal's structure and ground state.", "r²SCAN+rVV10 puts Cu's and Ag's filled d levels too high, so such a compound's gap is typically 1 to 2 eV too narrow, and can close."], "values": {"mean_charges_e": {"K": 0.87, "Ag": 0.65, "Se": 1.3, "Cl": -0.47}, "mean_basin_volumes_Å3": {"K": 21.8, "Ag": 19.6, "Se": 13.6, "Cl": 32.0}}, "structure": {"cell": {"a": 6.787, "c": 6.373}, "sites": [["K", "1a", 0, 0, 0], ["Ag", "1d", "1/3", "2/3", 0.5], ["Se", "1f", "2/3", "1/3", 0.5], ["Cl", "6l", 0.3859, 0.0328, 0.7202]], "relaxed_in": "r²SCAN+rVV10", "starting_structure": "a calculated one from the Alexandria database"}, "ground_state": {"method": "r²SCAN+rVV10", "program": "our DFT code", "energy_above_hull_meV_per_atom": 66, "magnetic_order": "none"}, "notes_on_the_results": {"notes": ["The basins leave out 3% of the cell, where the density is under 0.001 electrons per bohr³.", "The remaining notes are on the crystal's structure and ground state.", "The crystal's relaxation began in space group C2 with 9 atoms in the primitive cell, and ended within 0.03 Å of the higher symmetry of space group P312."]}, "run_times": {"this_property": ["Our DFT code, r²SCAN+rVV10 single point with Bader charges (9 atoms, 144 k-points): 63 s on 4 vCPUs (Intel Xeon)."]}}